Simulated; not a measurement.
{"step": "Ir(cod)* → Ir(cyclo[CCH2CH2CHCHCH2CH2CH])* + H*", "abbreviations": {"cod": "1,5-cyclooctadiene, C8H12"}, "face": "Ir(211)", "about": "Part of a network of reactions for the thermal atomic layer deposition of Ir on itself. The slab was cut from the crystal at rev-vdW-DF2's lattice (a = 3.859 Å), and is 8.5 Å thick, with its lowest 50% of atoms held. It has (111) terraces three atoms wide, between (100) steps. In rev-vdW-DF2's tests of this slab with Cl, CO and an adatom, a finer k-mesh than the energies' moved an energy of adsorption by up to 0.008 eV (0.4%), a wider cell (where the site was the same) by 0.009 eV (0.5%), and more held layers by 0.02 eV (1.2%), where the percentages are of those energies' mean size.", "method": "Plane-wave PAW DFT in our DFT code. rev-vdW-DF2 made the structures and vibrations, from starts that learned potentials proposed, and r²SCAN+rVV10, optB88-vdW and RPBE are single points on those structures. optB88-vdW is close kin to rev-vdW-DF2, so their agreement shows little, and RPBE has no dispersion, so it binds large fragments too weakly. A star marks what is adsorbed. Each fragment is alone in its cell on a clean face, where a film that grows is crowded and rough. Energies are electronic, with no zero-point energy unless they say so. The slab is Ir72, with its lowest 36 atoms held, in a cell of 1.09 nm² by 27.5 Å, with a dipole correction. Its k-mesh is 2×2 shifted for structures and 3×3 shifted for energies, which are extrapolated from a Gaussian smearing of 0.2 eV. Each energy had a search for lower electronic states. rev-vdW-DF2's also tested for a magnet, and the other methods have spin only where it found one. Wavenumbers are with the slab held still, so by the reduced mass the stretch of a bond to one of its atoms is too low, by up to about half where that atom is much the lighter. Reactants and products are each at their lowest found, and apart, from runs that aren't among those timed here. Atoms count as bonded within 1.22 times the sum of their covalent radii plus 0.1 Å, and hollows of different stacking aren't told apart.", "search": "The learned potential PET-MAD began 18 scans and 40 guesses with the bonds half made, and refined the lowest, which it also tried at 24 other places. Another learned potential climbed from 32 copies of the lowest tops. DFT tried 4 of the lowest paths, and a lower one may exist. Moves between sites and conformers are taken to be faster than the step. One calculator jumped between all these structures, which is the likely cause of any warning on its trajectory's energy.", "known_errors": ["Against 15 barriers of small molecules on Ru, Rh, Ir and NiAl, derived from measurements (three are those of functionals that match molecular beams, one of them RPBE), the mean absolute error was 0.41 eV (46% of the mean size) in rev-vdW-DF2, 0.50 (55%) in r²SCAN+rVV10, 0.35 (39%) in optB88-vdW and 0.16 (18%) in RPBE. On average rev-vdW-DF2 put the 7 from the gas 0.56 eV (77%) too low, the 5 splittings on the surface 0.29 eV (31%) too low and the 3 recombinations 0.28 eV (22%) too high. In rev-vdW-DF2, 29 differences between them of over 0.2 eV (0.87 on average) were 58% off, and 86% had the right sign. So rev-vdW-DF2 missed our pass mark (0.2 eV and 25%, with differences under 50% off and 85% right in sign). RPBE met it. Trends between faces are barely tested. No measured case had a halogen, a precursor or a large ligand, or was on Mo or a silicide.", "In all 26 whole reactions that were checked against tabulated enthalpies (of metal halides, carbonyls and RuO₄), all four methods put the way from the gaseous precursor to the film too far uphill, by a mean 1.6 to 1.9 eV a molecule (47% to 57% of the mean size). Their spread doesn't show this error, and how it's shared among the steps is unknown.", "A random 162 steps were searched again on PET-MAD alone, about three times as hard and from another seed. In rev-vdW-DF2 its top was over 0.1 eV lower (about 14% of a typical barrier) in 24, and that much higher in 11. Only 10 of the lower ones were converged saddles that lead to the products, and those were at most 0.5 eV lower.", "As a test of the program alone, VASP made r²SCAN+rVV10 single points on the same structures for 1099 steps of smaller fragments without spin. Its barriers differed from our DFT code's by a mean 0.004 eV (0.6% of their mean size), and by at most 0.03."], "outcome": "The top is a saddle that was converged on DFT's forces, with a negative curvature along its mode. DFT relaxations from its two sides gave the structures before and after it. Those could stop at 0.05 eV/Å, so either may be a shelf and no true minimum.", "top_above_the_reactants_eV": {"rev-vdW-DF2": 0.16, "r²SCAN+rVV10": 0.1, "optB88-vdW": 0.28, "RPBE": 0.25, "range": "0.18 eV, 91% of their mean size (0.18 eV without RPBE)"}, "reaction_energy_eV": {"rev-vdW-DF2": -0.63, "r²SCAN+rVV10": -0.75, "optB88-vdW": -0.53, "RPBE": -0.56, "range": "0.22 eV, 36% of their mean size (0.22 eV without RPBE)", "signs": "agree"}, "rates": {"about": "By transition-state theory, at kT/h over the highest in free energy of the top and the two sides, with no tunnelling, diffusion or count of equivalent paths. Where two fragments meet, a constant is per site, and is to be multiplied by both coverages. The adsorbate's atoms vibrate harmonically on a rigid slab, with imaginary modes and those under 50 cm⁻¹ raised to that, which understates the entropy of what is loosely bound.", "°C": [200, 300, 400], "forward": {"rev-vdW-DF2_zero_point_change_to_the_top_eV": -0.14, "rev-vdW-DF2_prefactor_over_the_top_at_300_°C_per_s": "2.0e+12", "log10_rate_constant_per_s": {"rev-vdW-DF2": [12.1, 12.2, 12.2], "r²SCAN+rVV10": [12.8, 12.7, 12.7], "optB88-vdW": [10.8, 11.1, 11.3], "RPBE": [11.1, 11.4, 11.6], "range": [2.0, 1.6, 1.4], "range_without_RPBE": [2.0, 1.6, 1.4]}}, "backward": {"rev-vdW-DF2_zero_point_change_to_the_top_eV": -0.02, "rev-vdW-DF2_prefactor_over_the_top_at_300_°C_per_s": "8.3e+12", "log10_rate_constant_per_s": {"rev-vdW-DF2": [4.7, 6.2, 7.2], "r²SCAN+rVV10": [4.0, 5.6, 6.7], "optB88-vdW": [4.5, 6.0, 7.0], "RPBE": [4.5, 6.0, 7.0], "range": [0.7, 0.6, 0.5], "range_without_RPBE": [0.7, 0.6, 0.5]}}}, "in_rev-vdW-DF2": {"apart": {"Ir(cod)*": "Ir to 5 Ir", "Ir(cyclo[CCH2CH2CHCHCH2CH2CH])*": "Ir to 5 Ir; C to 1 Ir", "H*": "H to 2 Ir"}, "along_the_path": {"before": {"eV_against_the_top_on_the_structures_mesh": -0.17, "parting_C2–H3_Å": 1.11, "bonded": "Ir to 5 Ir"}, "top": {"eV_against_the_top_on_the_structures_mesh": 0.0, "parting_C2–H3_Å": 1.43, "bonded": "Ir to 5 Ir; C to 1 Ir; H to 1 Ir"}, "after": {"eV_against_the_top_on_the_structures_mesh": -0.38, "parting_C2–H3_Å": 2.23, "bonded": "Ir to 5 Ir; C to 1 Ir; H to 2 Ir"}}, "at_the_top": {"bonds_to_the_slab_Å": {"Ir1–Ir(s)": [2.61, 2.64, 2.72, 2.73, 2.77], "C2–Ir(s)": [2.19], "H3–Ir(s)": [1.76]}, "own_bonds_Å": {"Ir1–C2": 2.12, "Ir1–C4": 2.17, "C2–C4": 1.44, "C4–C6": 1.51, "C6–C9": 1.54, "Ir1–C12": 2.17, "C9–C12": 1.52, "Ir1–C14": 2.19, "C12–C14": 1.43, "C14–C16": 1.52, "C2–C19": 1.52, "C16–C19": 1.54}, "bader_charge_e": 0.18, "bader_charges_e": {"Ir1": 0.28, "C2": -0.23, "C4": -0.07, "C6": 0.05, "C9": 0.05, "C12": -0.09, "C14": -0.1, "C16": 0.04, "C19": 0.06}, "work_function_eV": {"clean": 5.53, "with_it": 4.36}, "d_band_centre_of_the_bonded_atoms_when_clean_eV": -2.1, "largest_move_of_a_slab_atom_Å": 0.12, "wavenumbers_cm-1": "750i 64 77 83 109 120 152 178 194 250 269 309 367 376 453 478 541 555 664 677 721 779 791 806 833 853 878 907 960 964 973 1002 1040 1073 1141 1161 1180 1198 1205 1252 1276 1282 1308 1312 1341 1364 1405 1417 1427 1431 1456 1532 2895 2897 2924 2940 2947 2953 2981 2985 2991 2993 3029", "structure_Å": "Ir1 0.00 0.00 0.86; C2 0.30 -1.74 2.03; H3 0.71 -2.99 1.46; C4 1.53 -0.99 2.04; H5 2.33 -1.35 1.39; C6 2.00 -0.14 3.20; H7 2.83 0.48 2.81; H8 2.43 -0.78 4.00; C9 0.89 0.77 3.76; H10 1.35 1.69 4.16; H11 0.38 0.29 4.60; C12 -0.13 1.16 2.70; H13 -0.14 2.22 2.40; C14 -1.36 0.45 2.52; H15 -2.22 1.03 2.17; C16 -1.72 -0.83 3.26; H17 -2.01 -0.59 4.30; H18 -2.62 -1.25 2.78; C19 -0.60 -1.89 3.25; H20 -1.05 -2.90 3.25; H21 0.03 -1.82 4.15; Ir(s) 1.11 -0.79 -1.40; Ir(s) -1.04 0.96 -1.34; Ir(s) 1.44 1.77 -0.64; Ir(s) -2.51 -0.84 0.01; Ir(s) -0.35 -2.59 0.12"}}, "run_times": ["a search for a fragment's poses with the learned potential PET-MAD (93 atoms): 795 s on 16 vCPUs (AMD EPYC).", "a search for a step's saddles with the learned potential PET-MAD (93 atoms): 472 s on 16 vCPUs (AMD EPYC).", "rev-vdW-DF2 search for a saddle and its ends in our DFT code, with the learned potential PET-MAD choosing the steps, 2 runs (93 atoms): 763 to 1,162 s each on 16 vCPUs (AMD EPYC, Intel Xeon).", "rev-vdW-DF2 relaxation of a slab in our DFT code (72 atoms): 37 s on 16 vCPUs (AMD EPYC).", "rev-vdW-DF2 single point on a slab in our DFT code, with a search for lower electronic states, 3 runs (72 to 93 atoms): 43 to 546 s each on 16 vCPUs (AMD EPYC).", "r²SCAN+rVV10 single point on a slab in our DFT code, with a search for lower electronic states, 2 runs (72 to 93 atoms): 253 to 302 s each on 16 vCPUs (AMD EPYC).", "optB88-vdW single point on a slab in our DFT code, with a search for lower electronic states, 2 runs (72 to 93 atoms): 76 to 80 s each on 16 vCPUs (AMD EPYC).", "RPBE single point on a slab in our DFT code, with a search for lower electronic states, 2 runs (72 to 93 atoms): 53 to 193 s each on 16 vCPUs (AMD EPYC, Intel Xeon).", "searches for saddles and their ends with a learned potential, and not DFT (93 atoms): 27 s on one shared H100.", "rev-vdW-DF2 force constants of an adsorbate by finite differences in our DFT code, 4 runs (93 atoms): 543 to 1,952 s each on 16 vCPUs (AMD EPYC, Intel Xeon)."]}